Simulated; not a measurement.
{"formula": "Rh2O3", "space_group": "R-3c", "property": "a U for most anions' p and metals' d shells, and the gap", "method": {"name": "ACBN0, starting from the crystal as relaxed in r²SCAN", "program": "Octopus 16.4; Quantum ESPRESSO 7.5", "run_in": "PBEsol+U by ACBN0", "as_run": ["Octopus calculated a U, less its J, for each shell below, from its own orbitals and occupations by ACBN0, self-consistently in PBEsol, without spin or spin–orbit coupling and with no atom moved."], "by_quantity": ["band gap: PBEsol with ACBN0's U's"], "in_general": "ACBN0 gives most anions' p shells and most metals' filled or filling d shells a U, from their Hartree–Fock energy, self-consistently in PBEsol without spin–orbit coupling. Its orbitals aren't orthogonalised, which can change gaps by 1 eV. A magnet starts from its ground state's order, and its orbitals' states aren't searched. On 67 crystals, four magnetic, our tests missed measured gaps by 0.5 eV on average, and by up to 2.4. Octopus calculates the U's and the bands, and Quantum ESPRESSO checks the gap with the same U's. Our own scripts read the gaps from them."}, "notes": ["Octopus calculated a U, less its J, for each shell below, from its own orbitals and occupations by ACBN0, self-consistently in PBEsol, without spin or spin–orbit coupling and with no atom moved.", "Hubbard U: Rh 4d 3.63 and O 2p 5.69 eV. No other shell gets one. A state counts towards a U by its share on that shell, so the U is smaller, often by half, where the shell's band mixes with another.", "The band edges were sought on the k-mesh, and at the ground state's own edges and nearest valleys."], "structure": {"cell": {"a": 5.139, "c": 13.879}, "sites": [["Rh", "12c", 0, 0, 0.151], ["O", "18e", 0.2998, 0, 0.25]], "relaxed_in": "r²SCAN", "starting_structure": "a calculated one from the Materials Project"}, "values": {"band_gap_by_ACBN0_in_eV": 1.53, "mean_U_of_the_most_electronegative_anion's_p_shell_by_ACBN0_in_eV": 5.7}, "notes_on_the_results": {"notes": ["Band gap: those U's give 1.53 eV (Quantum ESPRESSO, which checks it, gives 1.52 eV). It is indirect, and the least direct one is 1.69 eV. In plain PBEsol, on the same structure, the gap is 0.55 eV."]}, "run_times": {"this_calculation": ["Octopus, PBEsol ACBN0 self-consistent DFT+U ground state with a second run without U (10 atoms, 4×4×4 k-mesh, 30×32×30 real-space grid): 14 min on 16 vCPUs (AMD EPYC)."]}}